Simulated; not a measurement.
{"reaction": "BiH2(OiPr) → BiH + iPrOH", "what": "Reductive elimination of H–OiPr from dihydrido(isopropoxo)bismuth, in the gas", "ligands": {"OiPr": "isopropoxo"}, "about": "Each species is calculated as one uncharged molecule in vacuum, in its lowest form found, whatever its form in a real solid, liquid or vapour. Molecules are chosen to fill series, and some have never been made.", "series": ["Reductive elimination of H–OiPr from MH2(OiPr), in the gas", "Reductive elimination of H–X from BiH2X, in the gas"], "method": {"program": "The DFT code, in Gaussian basis sets, with all electrons and scalar relativity (X2C).", "structures": "Shapes, conformers and spins were searched with the learned potential OrbMol-v2. The lowest few of each spin were then relaxed in PBE0-D3(BJ), which also gave the harmonic vibrations. That used x2c-TZVPPall on C and H, and the energies' basis on other atoms.", "energies": "Single points on those structures, each with a search for lower electronic states, in x2c-TZVPPall (quadruple zeta from K on) with added diffuse functions, and with no counterpoise correction. Open shells are unrestricted, and so is a singlet where that lowers it. Each species has the spin that is lowest in ωB97M-V, which is the main method. ωB97M(2) is a double hybrid.", "CCSD(T)": "On restricted Hartree–Fock orbitals, in x2c-TZVPPall, plus MP2's change on going to x2c-QZVPPall with added diffuse functions. Hf to Hg instead have cc-pwCVTZ-PP and cc-pwCVQZ-PP, with core potentials. The valence is correlated, with any shells just under it, and the rest is frozen. It isn't extrapolated to a complete basis.", "thermal_terms": "An ideal gas at 1 bar, of rigid rotors with PBE0-D3(BJ)'s unscaled harmonic vibrations. The entropy of modes under about 100 cm⁻¹ is damped by Grimme's formula. Only one conformer counts, so entropies and free energies of floppy molecules are rough. All the methods share these terms, and the spin–orbit shift.", "charges_and_bond_orders": "Intrinsic charges and spin populations come from the DFT code's own form of intrinsic atomic orbitals, and bond orders are Wiberg–Mayer indices in similar orbitals.", "spin_orbit_coupling": "Its shift is that of self-consistent two-component PBE0, in a triple-zeta basis with spin–orbit core potentials on heavy atoms. A light degenerate radical has its first-order lowering instead, and a free F, Cl or Br atom has its hydride's shift plus that lowering (an atom's from the DFT code's built-in PBE atom)."}, "check_against_measurements": "This reaction counts as unchecked, as the check had too few cases like it. On 16 measured enthalpies of reductive elimination (of H2, CH4, SiH4 or a halogen, mostly from groups 13 and 14), ωB97M-V is off by a mean of 11 kJ/mol (3.7%), and passes the marks that were set beforehand.", "check_of_the_search": "Of 139 random reactions that were searched again, with 2.5 times the effort and other random starts, 0 of 263 species and 2 of 32 saddles came out over 4 kJ/mol lower. The largest fall in a barrier was 41 kJ/mol (13%). The reaction enthalpies moved by a mean of 0.1 kJ/mol (0.04%). That leaves out 1 whose repeat hadn't ended.", "doubts": ["BiH has a degenerate ground state, whose spin–orbit lowering (about 30 kJ/mol to first order) is treated only roughly, and may be missed in part or wholly. Every method shares that error."], "products_less_reactants": {"enthalpy_at_298_K_kJ_per_mol": {"ωB97M-V": -1.7, "PBE0-D3(BJ)": 0.7, "r²SCAN-D4": 3.1, "ωB97M(2)": 4.4, "CCSD(T)": 0.0}, "agreement": "The 5 values leave its sign open, as at least one is within 4 kJ/mol of zero. They span 6 kJ/mol.", "its_parts_kJ_per_mol": {"ωB97M-V electronic energy": 36.0, "spin–orbit shift": -45.8, "PBE0-D3(BJ) zero-point energy": 5.7, "heating to 298 K": 2.4}, "PBE0-D3(BJ)_entropy_at_298_K_J_per_mol_K": 139, "ωB97M-V_Gibbs_energy_at_1_bar_kJ_per_mol": {"298 K": -43, "500 K": -72, "700 K": -101}, "D3(BJ)_dispersion's_part_of_PBE0's_value_kJ_per_mol": 10.2}, "barrier": {"path": "One step, in the reactant's spin, in which a hydrogen moves from the centre to the ligand, which leaves. No other mechanism was searched, and one may be faster. No saddle in the product's spin was searched, nor the crossing to it, so the real rate may be higher or lower by powers of ten.", "search": "It's the lowest found in 24 tries with the learned potential OrbMol-v2, refined in PBE0-D3(BJ). Only the potential's own saddle, which lies close by, was followed downhill to both sides.", "check_against_measurements": "This reaction counts as unchecked, as the check had too few cases like it. A check on 9 measured activation energies (of β-hydride elimination from alkyls of B, Al and Ga, and of the decay of SiH4, Si2H6 and GeH4) missed its marks, as only 5 gave a saddle in PBE0. With ωB97M-V added for such saddles, 9 of the same cases give one, and ωB97M-V is off by a mean of 10 kJ/mol (6.3%), and most on Si2H6, whose saddle lies under its products. Its changes between like molecules are 83% off, and too few are clear for a verdict.", "notes": ["The saddle is a singlet, and leads to products of that spin or to their complex. Reaching the triplet product needs a change of spin, and a saddle in that spin may lie lower."], "from_the_separate_reactants_to_the_saddle_without_tunnelling": {"enthalpy_at_298_K_kJ_per_mol": {"ωB97M-V": 149.6, "PBE0-D3(BJ)": 140.6, "r²SCAN-D4": 135.4, "ωB97M(2)": 145.5, "CCSD(T)": 142.0}, "agreement": "The 5 values agree on its sign. They span 14 kJ/mol, or 10% of ωB97M-V's.", "its_parts_kJ_per_mol": {"ωB97M-V electronic energy": 172.7, "spin–orbit shift": -18.4, "PBE0-D3(BJ) zero-point energy": -4.1, "heating to 298 K": -0.5}, "PBE0-D3(BJ)_entropy_at_298_K_J_per_mol_K": -3, "ωB97M-V_Gibbs_energy_at_1_bar_kJ_per_mol": {"298 K": 151, "500 K": 151, "700 K": 152}, "D3(BJ)_dispersion's_part_of_PBE0's_value_kJ_per_mol": -0.4}, "saddle_in_PBE0-D3(BJ)": {"imaginary_wavenumber_cm⁻¹": 1452, "breaking": [{"bond": "Bi–H", "length_Å": 1.864, "order": 0.7}, {"bond": "Bi–O", "length_Å": 2.26, "order": 0.71}], "forming": [{"bond": "O–H", "length_Å": 1.42, "order": 0.26}], "moving_hydrogen's_intrinsic_charge_e": 0.16, "centre's_intrinsic_charge_e": 0.33, "atoms_Å": "Bi 0.000 0.000 0.000; H -0.446 -1.738 0.014; H -1.795 0.407 -0.298; C -1.711 -0.889 3.035; C -2.543 -0.492 1.836; C -3.915 0.020 2.225; O -1.891 0.541 1.113; H -1.608 -0.045 3.721; H -0.711 -1.210 2.729; H -2.171 -1.720 3.572; H -2.662 -1.367 1.180; H -3.821 0.893 2.874; H -4.482 0.308 1.340; H -4.475 -0.751 2.760"}}, "rates": {"method": "Transition-state theory for this one path, with no tunnelling or recrossing. It's capped where the step or its reverse would outrun the collisions of hard spheres 5 Å across. No saddle in the product's spin was searched, nor the crossing to it, so the real rate may be higher or lower by powers of ten. It's the forward rate alone, in the high-pressure limit, so a small molecule at a reactor's pressure can be far slower, and a surface far faster. The rates aren't checked against measurements, and an error of 10 kJ/mol changes one 8-fold at 300 °C. The methods share their entropies, whose error can be tenfold too, and isn't in the spread.", "200 °C": {"log10_of_the_rate_per_s": {"ωB97M-V": -3.7, "PBE0-D3(BJ)": -2.7, "r²SCAN-D4": -2.1, "ωB97M(2)": -3.2, "CCSD(T)": -2.8}, "spread_across_methods_in_powers_of_ten": 1.6, "in_ωB97M-V": {"set_by": "the saddle", "ΔH_kJ_per_mol": 149, "log10_of_the_prefactor_of_exp(−ΔH/RT)_per_s": 12.8}}, "300 °C": {"log10_of_the_rate_per_s": {"ωB97M-V": -0.7, "PBE0-D3(BJ)": 0.1, "r²SCAN-D4": 0.6, "ωB97M(2)": -0.3, "CCSD(T)": 0.0}, "spread_across_methods_in_powers_of_ten": 1.3, "in_ωB97M-V": {"set_by": "the saddle", "ΔH_kJ_per_mol": 148, "log10_of_the_prefactor_of_exp(−ΔH/RT)_per_s": 12.8}}, "400 °C": {"log10_of_the_rate_per_s": {"ωB97M-V": 1.4, "PBE0-D3(BJ)": 2.1, "r²SCAN-D4": 2.5, "ωB97M(2)": 1.7, "CCSD(T)": 2.0}, "spread_across_methods_in_powers_of_ten": 1.1, "in_ωB97M-V": {"set_by": "the saddle", "ΔH_kJ_per_mol": 147, "log10_of_the_prefactor_of_exp(−ΔH/RT)_per_s": 12.8}}}, "species": [{"species": "BiH2(OiPr)", "name": "dihydrido(isopropoxo)bismuth", "formula": "C3H9BiO", "spin": "singlet", "starts_relaxed": {"by the learned potential": 32, "by DFT, until clearly higher": 3}, "in_PBE0-D3(BJ)": {"bonds_to_the_centre": [{"ligand": "H", "count": 2, "distances_Å": {"Bi–H": 1.802}, "bond_order": 0.94, "relaxed_force_constant_N_per_m": 186, "ligand's_intrinsic_charge_e": -0.14}, {"ligand": "OiPr", "count": 1, "distances_Å": {"Bi–O": 2.062}, "bond_order": 0.77, "relaxed_force_constant_N_per_m": 270, "ligand's_intrinsic_charge_e": -0.46}], "angles_degrees": {"H–Bi–H": [89], "H–Bi–O": [94, 97]}, "centre's_charge_e": {"intrinsic": 0.73, "Bader": 1.2}, "dipole_moment_D": 1.41, "highest_filled_level_eV": -7.36, "orbital_gap_eV": 6.2, "zero_point_energy_kJ_per_mol": 289.0, "entropy_at_298_K_J_per_mol_K": 380, "strongest_harmonic_infrared_bands_[cm⁻¹,km/mol]": [[579, 54], [989, 80], [1154, 131], [1783, 492], [3126, 67]], "atoms_Å": "Bi 0.000 0.000 0.000; H 0.794 -1.413 0.788; H -1.086 -1.148 -0.865; C -1.304 -1.291 3.248; C -2.093 -0.668 2.112; C -3.404 -0.078 2.594; O -1.359 0.380 1.503; H -1.090 -0.537 4.009; H -0.356 -1.698 2.890; H -1.865 -2.105 3.713; H -2.316 -1.447 1.367; H -3.211 0.710 3.325; H -3.955 0.357 1.759; H -4.025 -0.843 3.063"}}, {"species": "BiH", "name": "bismuth monohydride", "formula": "HBi", "spin": "triplet", "⟨S²⟩_in_ωB97M-V": 2.005, "spins_tried": ["singlet", "triplet"], "starts_relaxed": {"by the learned potential": 18, "by DFT, until clearly higher": 2}, "in_PBE0-D3(BJ)": {"bonds_to_the_centre": [{"ligand": "H", "count": 1, "distances_Å": {"Bi–H": 1.792}, "bond_order": 0.99, "relaxed_force_constant_N_per_m": 194, "ligand's_intrinsic_charge_e": -0.09}], "centre's_charge_e": {"intrinsic": 0.09, "Bader": 0.29}, "centre's_intrinsic_spin_population": 2.06, "dipole_moment_D": 0.66, "highest_filled_level_eV": -6.15, "orbital_gap_eV": 3.42, "zero_point_energy_kJ_per_mol": 10.8, "entropy_at_298_K_J_per_mol_K": 214, "strongest_harmonic_infrared_bands_[cm⁻¹,km/mol]": [[1811, 232]], "atoms_Å": "Bi 0.000 0.000 0.000; H -0.210 0.771 1.604"}}, {"species": "iPrOH", "name": "isopropanol", "formula": "C3H8O", "smiles": "CC(C)O", "spin": "singlet"}], "run_times": ["search over shapes, conformers and spins, with the learned potential OrbMol-v2, 3 runs (2 to 14 atoms): 14 to 98 s each on 4 vCPUs (AMD EPYC).", "PBE0-D3(BJ) relaxations and vibrations, in the DFT code (14 atoms): 211 s on 8 vCPUs (AMD EPYC).", "single points in four functionals, with PBE0's charges and bond orders, in the DFT code, 2 runs (14 atoms): 102 to 199 s each on 8 vCPUs (AMD EPYC).", "PBE0-D3(BJ) relaxations and vibrations, in the DFT code, 2 runs (2 to 12 atoms): 21 to 52 s each on 4 vCPUs (AMD EPYC).", "single points in four functionals, with PBE0's charges and bond orders, in the DFT code, 2 runs (2 to 12 atoms): 19 to 40 s each on 4 vCPUs (AMD EPYC).", "PBE0 single points without and with spin–orbit coupling, in the DFT code, 4 runs (2 to 14 atoms): 5 to 14 s each on 4 vCPUs (AMD EPYC).", "CCSD(T) in a triple-zeta basis, and MP2 in a quadruple-zeta one, in the DFT code, 2 runs (14 atoms): 82 to 90 s each on 16 vCPUs (AMD EPYC).", "CCSD(T) in a triple-zeta basis, and MP2 in a quadruple-zeta one, in the DFT code (2 atoms): 8 s on 4 vCPUs (AMD EPYC).", "CCSD(T) in a triple-zeta basis, and MP2 in a quadruple-zeta one, in the DFT code (12 atoms): 17 s on 8 vCPUs (AMD EPYC).", "search for the saddle point, with the learned potential OrbMol-v2 (14 atoms): 163 s on 4 vCPUs (AMD EPYC).", "PBE0-D3(BJ) saddle search and vibrations, in the DFT code (14 atoms): 119 s on 8 vCPUs (AMD EPYC)."]}